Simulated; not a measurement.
{"formula": "Fr5RbF6", "space_group": "C2/m", "property": "refractive index and optical absorption", "method": {"name": "r²SCAN by independent particles, moved to HSE06's gap, without excitons, local fields, phonons or spin–orbit coupling", "program": "dft", "known_error": "In our tests on 54 crystals with direct gaps over 1.2 eV, it missed the refractive index measured below the gap by 3% on average, while Abbe numbers were about a quarter too high, and absorption near the edge was often only half the measured."}, "notes": ["The onsets rest on HSE06's gap, which is too narrow in such halides, and leave out excitons, which lower a real edge and so take back part of that error. In our tests on five, that gap lay from 1.5 eV under the measured edge of absorption to 0.3 above it.", "The remaining notes are on the crystal's structure and ground state.", "Nearly all the compounds of Fr from which the hull is built are copies of like elements' compounds, so a missing competing phase is likelier than usual.", "The gap of a halide in r²SCAN is typically 25 to 35% too narrow, by our tests.", "With spin–orbit coupling a gap in r²SCAN is usually too narrow, so it needn't be nearer the real one than the gap without."], "caution": "Some of these results are doubtful; see the notes after them.", "structure": {"cell": {"a": 7.453, "b": 12.902, "c": 7.447, "beta": 109.54}, "sites": [["Fr", "2a", 0, 0, 0], ["Fr", "4g", 0, 0.3331, 0], ["Fr", "4h", 0, 0.1666, 0.5], ["Rb", "2d", 0, 0.5, 0.5], ["F", "4i", 0.2648, 0, 0.7432], ["F", "8j", 0.2383, 0.3419, 0.7406]], "relaxed_in": "r²SCAN", "starting_structure": "a guess, made by putting other elements into another crystal's structure, with its cell estimated from like compounds, by learned potentials and a fit to DFT's volumes"}, "values": {"refractive_index_at_long_wavelengths": 1.57, "electronic_permittivity": 2.46, "refractive_index_at_589_nm": 1.58, "birefringence_at_long_wavelengths": 0.001, "birefringence_at_589_nm": 0.001, "abbe_number": 70, "onset_of_direct_absorption_at_1_per_μm_eV": 6.78, "onset_above_band_gap_eV": 0.45, "onset_of_direct_absorption_at_10_per_μm_eV": 7.84, "direct_absorption_at_589_nm_per_μm": 0, "efficiency_of_an_ideal_solar_cell_0.5_μm_thick_by_direct_absorption_percent": 0.0}, "ground_state": {"method": "r²SCAN", "program": "dft", "energy_above_hull_meV_per_atom": 7, "magnetic_order": "none"}, "notes_on_the_results": {"notes": ["Every transition is moved up by 1.07 eV, which makes the least direct gap 6.38 eV, as in HSE06. The band gap in HSE06 is 6.33 eV, and without phonons nothing is absorbed between the two.", "The transition across r²SCAN's least direct gap, at Γ, is forbidden or nearly so: its Kane energy 2|p|²/m is under 0.01 eV. The first transition at that point whose mean Kane energy is 1 eV or more lies 0.25 eV higher.", "Direct absorption that is under 1 per μm, but can still matter in a thick piece, begins at the least direct gap of 6.38 eV.", "The polarisations' onsets lie close together: their spread, from where one reaches 1 per μm to where all do, is 0.01 eV.", "Up to 13 eV, the mean ε₂, smoothed by 0.1 eV, has peaks of 1.4 at 9.8 eV and 4.4 at 12.7 eV.", "Spin–orbit coupling, which is left out, narrows the least direct gap by 0.14 eV, and may move the onsets by as much."]}, "run_times": {"this_property": ["HSE06 single point with band energies (12 atoms, 3×3×3 k-mesh, bands at 5 k-points): 12 s on 32 vCPUs (Intel Xeon).", "r²SCAN single point with independent-particle optics, 2 runs (12 atoms, 60 k-points): 50 s (1 k-point for the optics, 34 empty bands) and 18 min (61 empty bands, k·p interpolation between the k-points) on 4 vCPUs (Intel Xeon).", "Together these used 82 vCPU-minutes."]}}